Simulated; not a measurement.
{"formula": "La3RuTe", "space_group": "Pnma", "property": "relaxed structure and formation energy", "method": {"name": "r²SCAN+rVV10", "program": "dft"}, "notes": ["A learned potential took the relaxation's first steps, and DFT finished it. No distortion of lower symmetry was looked for, except any that an order of spins or orbitals brings, so the crystal may be unstable against one.", "The values with spin–orbit coupling rest on a further run, with no atom moved. All the others leave it out.", "The hull is built from a list of measured and predicted phases of these elements, in the same method. Most of those were relaxed by a learned potential and then loosely by DFT, which in a few left the potential's cell as it was.", "In our tests the cohesive energies of 22 transition metals missed by 0.4 eV per atom on average, and a compound carries its elements' errors in proportion.", "The states at the Fermi level are averaged over about 0.1 eV.", "A label such as La1 counts that element's sites, in the structure's order.", "The formation energy is relative to double hcp La, hcp Ru and trigonal Te.", "Our list of phases has no other structure of this formula, so none was compared."], "values": {"formation_energy_eV_per_atom": -0.905, "energy_above_hull_meV_per_atom": 10, "cohesive_energy_eV_per_atom": 5.28, "band_gap_eV": 0.0, "states_at_fermi_level_per_eV_per_atom": 0.81, "unenhanced_sommerfeld_coefficient_mJ_per_K2_per_mol_of_atoms": 1.9, "density_g_per_cm3": 7.11, "volume_Å3_per_atom": 30.13, "magnetic_order": "none", "formation_energy_with_spin_orbit_eV_per_atom": -0.9, "band_gap_with_spin_orbit_eV": 0.0, "states_at_fermi_level_with_spin_orbit_per_eV_per_atom": 0.81, "dimensions_of_bonding": 3, "is_polar": false, "nearest_neighbours_Å": {"La–Ru": 2.43, "La–Te": 3.38}, "neighbours": {"La1": "3 Ru (1 at 2.88 and 2 at 2.97 Å), 2 Te at 3.48 and 3.52 Å and 9 La at 3.66 to 4.05 Å", "La2": "2 Ru at 2.98 Å (102° apart), 5 La (2 at 3.40, 1 at 3.66 and 2 at 3.87 Å) and 3 Te (1 at 3.44 and 2 at 3.56 Å)", "La3": "1 Ru at 2.43 Å, 4 Te (2 at 3.38 and 2 at 3.39 Å) and 6 La (2 at 3.94, 2 at 4.05 and 2 at 4.10 Å)", "Ru": "6 La (1 at 2.43 and 5 at 2.88 to 2.98 Å) [octahedron, uneven bonds, angles 76 to 102°]", "Te": "9 La at 3.38 to 3.56 Å"}, "lowest_mixture_of_other_formulas": [{"formula": "La2Ru", "space_group": "Pnma", "share_of_atoms": 0.6, "formation_energy_eV_per_atom": -0.296, "structure_is_from": "OQMD"}, {"formula": "LaTe", "space_group": "Fm-3m", "share_of_atoms": 0.4, "formation_energy_eV_per_atom": -1.842, "structure_is_from": "the Materials Project"}], "energy_above_that_mixture_meV_per_atom": 10}, "structure": {"cell": {"a": 8.499, "b": 4.636, "c": 15.296}, "sites": [["La", "4c", 0.032, 0.25, 0.1002], ["La", "4c", 0.146, 0.25, 0.5058], ["La", "4c", 0.3015, 0.25, 0.7868], ["Ru", "4c", 0.1802, 0.25, 0.9308], ["Te", "4c", 0.416, 0.25, 0.1792]], "relaxed_in": "r²SCAN+rVV10", "before_relaxation": {"source": "a guess, made by putting other elements into another crystal's structure, and relaxing or resizing it with learned potentials", "space_group": "Pnma", "cell": {"a": 8.531, "b": 4.596, "c": 15.521}, "sites": [["La", "4c", 0.0227, 0.25, 0.1033], ["La", "4c", 0.1502, 0.25, 0.5079], ["La", "4c", 0.3119, 0.25, 0.7911], ["Ru", "4c", 0.1876, 0.25, 0.9343], ["Te", "4c", 0.4035, 0.25, 0.1792]]}}, "notes_on_the_results": {"notes": ["Through its 2 Te, La1 shares edges with 2 La, and corners with 12 La (La–Te–La 67 to 139°). Through its 3 Te, La2 shares edges with 4 La, and corners with 16 La (La–Te–La 67 to 139°). Through its 4 Te, La3 shares edges with 8 La, and corners with 16 La (La–Te–La 72 to 141°). That count leaves out Ru.", "No lower state came from starting with parallel or opposed spins."], "on_the_method": {"known_error": "On compounds with a large volume per atom in our tests, it missed measured formation enthalpies by 0.06 eV per atom and volumes by 1.7% on average. Its competing phases and elements may have used any of our builds. Put on one zero, their energies agreed within 0.13 meV per atom in nine of ten, but about one magnetic run in fifty ended in another state."}}, "run_times": {"relaxation_and_ground_state": ["The learned potential PET-MAD, first guess at the structure, which DFT may not use (20 atoms): 14 s on 4 vCPUs (AMD EPYC).", "r²SCAN+rVV10 single point (20 atoms, 16 k-points, spin-polarised): 6.2 min on 4 vCPUs (Intel Xeon).", "r²SCAN+rVV10 single point, 18 runs (20 atoms): from 10 s (60 k-points, light settings) to 85 s (60 k-points, spin-polarised, light settings) on 16 vCPUs, summing to 10 min.", "r²SCAN+rVV10 relaxation (20 atoms, 64 k-points, 6 steps): 23 s on 16 vCPUs (AMD EPYC).", "r²SCAN+rVV10 single point with band energies (20 atoms, 80 k-points, bands at 98 k-points): 52 s on 16 vCPUs (Intel Xeon).", "r²SCAN+rVV10 single point with density of states (20 atoms, 32 k-points, 256-point k-mesh for the density of states): 44 s on 16 vCPUs (Intel Xeon).", "r²SCAN+rVV10+SOC single point with density of states (20 atoms, 32 k-points, 256-point k-mesh for the density of states): 3.7 min on 16 vCPUs (Intel Xeon).", "Together these used 4.7 vCPU-hours."]}}